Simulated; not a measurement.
{"formula": "Cs3PaPu2Se6", "space_group": "C2/m", "property": "band gap", "method": {"name": "HSE06, without phonons or spin–orbit coupling", "program": "The DFT code, with its own PAW data", "known_error": "We have no test on such magnets, and in our tests on four magnetic dioxides of actinides HSE06 missed the measured gap by 0.3 eV on average."}, "notes": ["HSE06 with spin–orbit coupling isn't set up here for magnets.", "Spin–orbit coupling, which is left out, splits a partly filled f shell, and may change this gap markedly.", "The remaining notes are on the crystal's structure and ground state.", "Few compounds of Pa have been made, so a missing competing phase is likelier than usual.", "A partly filled 5f shell has several states in r²SCAN, and a calculation can end in one that is up to 0.1 eV per atom above the lowest, with another gap and another ranking of the magnetic orders.", "The ground state's moments on protactinium and plutonium are the spins alone, without the orbital moments that spin–orbit coupling brings. The real moments on protactinium and plutonium, and their order, may be quite different, or they may vanish.", "r²SCAN+rVV10 can give a metal moments that are too large, or that the real one lacks, and can choose the wrong order."], "caution": "The crystal's structure or ground state is in some doubt; see the notes after the results.", "structure": {"cell": {"a": 7.486, "b": 13.034, "c": 8.678, "beta": 106.83}, "sites": [["Cs", "2a", 0, 0, 0], ["Cs", "4g", 0, 0.3303, 0], ["Pa", "2d", 0, 0.5, 0.5], ["Pu", "4h", 0, 0.1663, 0.5], ["Se", "4i", 0.2385, 0, 0.6901], ["Se", "8j", 0.2247, 0.338, 0.6893]], "relaxed_in": "r²SCAN+rVV10", "starting_structure": "a calculated one from the Alexandria database"}, "values": {"band_gap_eV": 0.38, "gap_type": null, "least_direct_gap_eV": null, "band_gap_with_spin_orbit_eV": null}, "ground_state": {"method": "r²SCAN+rVV10", "program": "dft", "energy_above_hull_meV_per_atom": 0, "band_gap_eV": 0.0, "band_gap_with_spin_orbit_eV": 0.0, "magnetic_order": "ferromagnetic", "kind_of_order_is_decided_in_this_method": false}, "notes_on_the_results": {"notes": ["By itself the majority spin has a gap of 0.38 eV, and the minority spin one of 3.27.", "The band edges were sought over the whole zone, but the least direct gap wasn't.", "HSE06's state is the lowest that the DFT code found in a search among other orbitals, spin states and valences, in the ground state's cell and magnetic order.", "It lies 4.8 meV per atom below the state that HSE06 reaches without a search, which has no gap.", "Atoms of Pu whose moments are alike in size in r²SCAN+rVV10, at about 5.10 μB, have from 4.99 to 5.52 μB in it.", "Its electrons have less symmetry than the structure, which wasn't relaxed in that state.", "A distortion would probably widen the gap.", "The search can miss a lower state, and doesn't try orders of the charges or orbitals that need a larger cell.", "The gap is from a k-mesh of 45 points, and changes by under 1% on one of 112.", "The remaining notes are on the crystal's structure and ground state.", "The magnetic order is undecided, since the states that were compared may fill their orbitals differently.", "The ground state's Fermi level lies less than 0.1 eV above a gap of about 0.3 eV, with 1 electron between them for every 12 atoms. r²SCAN puts the filled 5f levels of protactinium and plutonium too high and the empty ones too low, which can close a gap, and then makes its magnetic order unreliable."]}, "run_times": {"this_property": ["HSE06 single point (12 atoms, 45 k-points, spin-polarised): 10 min on 16 vCPUs (Intel Xeon).", "HSE06 search for a lower state of the electrons (12 atoms, 45 k-points, spin-polarised): 44 min on 16 vCPUs (Intel Xeon).", "HSE06 single point with a search for the band edges (12 atoms, 45 k-points, spin-polarised): 81 s on 16 vCPUs (Intel Xeon).", "HSE06 single point with a search for the band edges, on a denser k-mesh (12 atoms, 112 k-points, spin-polarised): 10 min on 16 vCPUs (Intel Xeon).", "Together these used 18 vCPU-hours."]}}